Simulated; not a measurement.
{"material": "amorphous SiO₂/largely crystalline HfO₂ with an oxide layer of 50% La and 50% Sc", "family": "dipole layers between amorphous silica and largely crystalline hafnia", "design": {"dopant": "La", "codopant": "Sc", "share": 50}, "added_cations_1e14_per_cm2": {"La": 3.63, "Sc": 3.63}, "method": "Learned potentials made this structure. NEP89 quenched the two films, and PET-MAD relaxed them, and then, with every mass set to 25 u, melted the middle of the stack at 5000 K, held it at 3200 K for 4.5 ps, cooled it to 1400 K in 9 ps and then to 100 K, and relaxed it. r²SCAN at 500 eV (PAW, Γ point, dipole correction) then relaxed it for up to 12 steps, towards 0.12 eV/Å. Atoms tagged 0 stayed where the potentials put them, and those tagged 2 moved as one body. The undoped stacks' and crystalline oxides' values were calculated beforehand in the DFT code, with the same PAW files. A threshold shift is the vacuum step of a blank, which is the same stack with a layer of HfO₂, less this stack's.", "check_against_measurements": "This method missed its check: for six elements, differences between mean shifts were 0.32 V off, where 0.25 was allowed and predicting no change gives 0.44. That supports a large change's direction, and not its size. The other quantities are unchecked. Measured with Sc alone, in other stacks: −0.05 V for a whole film of its oxide, with fixed charge taken out (Adachi et al., ECS Transactions 11(4), 157, 2007).", "limits": "There is no silicon channel, gate metal or fixed charge, and the layer was put at the interface by hand. The potentials have no explicit long-range electrostatics. PET-MAD's energies favour large dipoles more than r²SCAN's do, so it probably exaggerates differences between layers. The slab's free faces can set its gap. The melt's height is fixed by an assumed volume for each oxide, which the added thickness mostly repeats.", "note": "This is one small glass. Its step scatters from glass to glass by 0.6 to 1.2 V, depending on the layer, so only the mean of many is a prediction. A state's shares are as the DFT code divides it among the atoms, and another division would give other shares.", "zero_of_the_shifts": "The blank only adds HfO₂ to HfO₂, which should shift nothing, yet its vacuum step lies 0.26 ± 0.05 V from that of the stack with no layer, for an unknown cause. So the zero of these shifts is unsure by about that much, and those from the blank were mostly more negative than the measured ones.", "threshold_shift_of_all_cells_V": {"mean": -0.437, "standard_error": 0.065, "cells": 128, "mean_from_the_stack_with_no_layer": -0.172}, "r2SCAN": {"vacuum_step_hafnia_less_silica_eV": -0.232, "slab_gap_eV": 4.203, "highest_filled_state_shares": {"Si": 0.0, "O": 0.95, "Hf": 0.05, "Sc": 0.0, "La": 0.0}, "lowest_empty_state_shares": {"Si": 0.0, "O": 0.41, "Hf": 0.43, "Sc": 0.13, "La": 0.03}, "threshold_shift_V": -0.165, "largest_force_left_eV_per_angstrom": 0.101, "dopants": {"La": {"effective_coordination_number": 6.1, "oxygen_bond_angstrom": 2.438, "share_of_its_oxygens_on_Si": 0.62, "share_of_its_oxygens_on_Hf": 0.57}, "Sc": {"effective_coordination_number": 5.11, "oxygen_bond_angstrom": 2.092, "share_of_its_oxygens_on_Si": 0.68, "share_of_its_oxygens_on_Hf": 0.37}}, "Si_O_Si_bridges": 39, "oxygens_on_one_Si": 18, "O_O_bonds": 0}, "structure_from_the_learned_potentials": {"cell_angstrom": [10.5, 10.5, 30.0], "elements": "Si O O Si Si Si Si O O Si Si O Si O O O O O O Si O O Si O O O O Si O Si O Si O O O O O O Si O O O Si O Si O Si Si O Si O Si Si O O Si O O O O O O O Si O Si O O O O O O O O O O Hf O O O O O O Hf Hf O Hf Hf Hf Hf O Hf O O Hf Hf Hf O O O O O O Hf Hf O O O O O O O Hf O O Hf O O O O O Hf O Hf O O O O O O O Hf O Hf O Hf Hf O O O Hf O Hf Hf O O O O Sc O O O La La O O O La O La Sc Sc Sc O", "tags": "11100111110010101000110110011010100010101011100001110010100110110111010111121121121111111211121121112122112111212211122121112212122112112111221111111111111111111111", "positions_angstrom": [[2.364, 9.127, 15.537], [3.179, 5.57, 9.999], [3.447, 5.941, 12.548], [3.596, 3.694, 6.617], [5.059, 10.08, 8.437], [8.482, 2.566, 11.984], [2.771, 6.584, 11.229], [8.332, 0.95, 11.469], [1.038, 8.969, 16.438], [0.07, 9.364, 13.793], [6.963, 6.134, 8.205], [6.933, 4.547, 8.495], [9.199, 10.106, 11.067], [4.485, 0.013, 5.227], [4.554, 5.63, 15.099], [4.47, 0.942, 7.741], [4.56, 2.093, 12.72], [0.477, 1.61, 7.884], [4.698, 9.013, 7.289], [1.615, 8.083, 7.076], [0.221, 2.632, 15.57], [10.172, 5.9, 9.334], [4.222, 6.594, 6.57], [8.291, 2.123, 15.315], [8.335, 3.569, 10.689], [10.227, 4.294, 7.226], [6.672, 10.283, 8.604], [3.78, 9.738, 11.283], [5.067, 9.854, 12.244], [5.058, 1.201, 6.224], [7.087, 2.589, 12.817], [3.952, 9.093, 5.826], [10.003, 10.42, 9.718], [4.401, 7.62, 5.289], [2.312, 8.982, 5.867], [0.42, 6.954, 7.004], [3.371, 8.155, 11.353], [8.428, 6.353, 7.502], [2.997, 4.016, 9.489], [5.656, 6.439, 7.312], [10.22, 9.651, 12.242], [4.059, 3.789, 8.165], [3.08, 2.048, 12.062], [3.189, 2.982, 10.726], [7.237, 3.233, 9.476], [4.502, 2.638, 5.773], [7.608, 0.792, 7.705], [0.862, 3.185, 7.701], [8.03, 2.126, 8.576], [7.67, 7.386, 11.064], [2.755, 0.47, 11.623], [10.45, 6.014, 10.911], [9.959, 5.845, 7.743], [2.048, 3.235, 6.601], [8.048, 8.969, 10.92], [10.395, 0.1, 8.138], [6.988, 6.923, 9.659], [1.39, 3.783, 9.128], [3.802, 5.15, 5.969], [4.272, 9.898, 9.775], [5.692, 2.924, 15.591], [8.996, 0.065, 7.276], [9.729, 8.085, 14.38], [6.717, 1.667, 15.585], [0.916, 9.347, 7.877], [9.724, 1.364, 15.632], [6.047, 2.438, 10.23], [6.753, 7.107, 12.389], [6.688, 1.162, 6.389], [1.214, 7.033, 11.099], [2.917, 7.122, 7.485], [9.066, 6.656, 11.532], [4.09, 2.515, 20.499], [5.282, 4.923, 17.857], [9.447, 10.17, 19.748], [6.801, 0.278, 24.773], [8.55, 4.45, 19.187], [4.617, 7.362, 18.443], [8.731, 6.054, 23.133], [10.228, 5.423, 19.931], [7.649, 4.961, 14.236], [9.995, 4.014, 22.392], [2.583, 9.455, 18.555], [8.286, 1.113, 18.668], [1.253, 4.74, 18.51], [10.011, 4.627, 17.602], [3.12, 0.975, 19.147], [5.575, 5.984, 19.818], [0.274, 2.341, 21.34], [5.328, 5.854, 23.643], [9.183, 7.629, 21.014], [5.635, 2.355, 21.809], [4.771, 10.44, 18.51], [3.641, 9.445, 23.601], [5.85, 10.062, 20.105], [10.403, 5.94, 21.878], [7.667, 7.632, 22.427], [7.826, 3.315, 17.723], [6.445, 7.862, 15.018], [6.311, 0.336, 14.823], [6.713, 4.855, 24.617], [3.603, 5.377, 19.951], [0.433, 7.555, 22.897], [5.561, 9.896, 23.583], [2.774, 7.733, 19.513], [6.679, 8.299, 20.65], [7.475, 2.72, 22.683], [6.212, 6.117, 21.82], [1.883, 6.598, 18.023], [3.636, 7.704, 21.286], [2.053, 2.517, 22.518], [2.509, 4.4, 16.937], [2.805, 0.589, 22.345], [6.126, 7.925, 23.753], [9.815, 8.136, 17.895], [8.374, 8.103, 19.208], [3.979, 10.391, 20.868], [6.446, 0.31, 21.966], [4.687, 4.141, 22.62], [0.072, 5.304, 14.906], [3.574, 6.586, 24.145], [2.989, 4.102, 21.467], [1.552, 1.103, 17.824], [7.964, 6.908, 14.282], [8.61, 9.311, 23.044], [9.954, 0.846, 22.488], [1.681, 9.044, 14.007], [8.966, 2.441, 24.722], [7.558, 6.277, 19.012], [1.902, 5.68, 22.11], [4.521, 1.332, 23.169], [0.6, 9.79, 18.346], [10.157, 0.203, 14.606], [8.243, 0.97, 23.604], [8.586, 6.409, 16.147], [10.325, 9.354, 21.729], [8.367, 4.097, 23.818], [9.283, 2.555, 19.854], [1.483, 0.805, 20.575], [7.264, 9.642, 18.505], [2.524, 7.713, 22.901], [1.52, 9.644, 22.649], [5.774, 3.007, 18.214], [3.84, 5.952, 16.88], [0.965, 8.473, 20.146], [0.42, 4.748, 11.729], [1.549, 3.476, 20.048], [3.379, 7.862, 15.776], [6.077, 1.173, 11.817], [9.719, 2.687, 12.934], [6.508, 4.077, 19.963], [6.683, 1.24, 17.193], [2.622, 2.182, 15.918], [5.49, 4.195, 13.564], [3.32, 10.41, 15.628], [2.166, 2.634, 13.269], [3.963, 2.291, 17.822], [5.541, 9.492, 16.596], [9.548, 0.66, 17.12], [4.611, 7.703, 13.585], [8.998, 4.346, 15.768], [10.425, 7.044, 16.217], [0.605, 3.926, 13.455], [6.57, 1.535, 19.8]]}, "structure_after_r2SCAN": {"cell_angstrom": [10.5, 10.5, 30.0], "elements": "Si O O Si Si Si Si O O Si Si O Si O O O O O O Si O O Si O O O O Si O Si O Si O O O O O O Si O O O Si O Si O Si Si O Si O Si Si O O Si O O O O O O O Si O Si O O O O O O O O O O Hf O O O O O O Hf Hf O Hf Hf Hf Hf O Hf O O Hf Hf Hf O O O O O O Hf Hf O O O O O O O Hf O O Hf O O O O O Hf O Hf O O O O O O O Hf O Hf O Hf Hf O O O Hf O Hf Hf O O O O Sc O O O La La O O O La O La Sc Sc Sc O", "tags": "11100111110010101000110110011010100010101011100001110010100110110111010111121121121111111211121121112122112111212211122121112212122112112111221111111111111111111111", "positions_angstrom": [[2.564, 9.319, 15.361], [3.148, 5.671, 9.902], [3.442, 6.022, 12.442], [3.596, 3.694, 6.617], [5.059, 10.08, 8.437], [8.624, 2.664, 11.93], [2.761, 6.692, 11.143], [8.414, 1.017, 11.522], [1.245, 9.169, 16.26], [0.259, 9.514, 13.687], [6.963, 6.134, 8.205], [6.933, 4.547, 8.495], [9.225, 10.165, 11.067], [4.485, 0.013, 5.227], [4.729, 5.798, 14.893], [4.47, 0.942, 7.741], [4.669, 2.244, 12.764], [0.477, 1.61, 7.884], [4.698, 9.013, 7.289], [1.615, 8.083, 7.076], [0.47, 2.855, 15.406], [10.162, 5.933, 9.322], [4.222, 6.594, 6.57], [8.568, 2.328, 15.106], [8.437, 3.627, 10.617], [10.227, 4.294, 7.226], [6.672, 10.283, 8.604], [3.797, 9.839, 11.256], [5.09, 9.922, 12.214], [5.058, 1.201, 6.224], [7.285, 2.772, 12.842], [3.952, 9.093, 5.826], [9.987, 10.443, 9.698], [4.401, 7.62, 5.289], [2.312, 8.982, 5.867], [0.42, 6.954, 7.004], [3.368, 8.259, 11.338], [8.428, 6.353, 7.502], [2.995, 4.09, 9.463], [5.656, 6.439, 7.312], [10.331, 9.716, 12.15], [4.059, 3.789, 8.165], [3.217, 2.19, 12.04], [3.299, 3.134, 10.727], [7.256, 3.234, 9.5], [4.502, 2.638, 5.773], [7.608, 0.792, 7.705], [0.862, 3.185, 7.701], [8.03, 2.126, 8.576], [7.696, 7.441, 11.022], [2.854, 0.631, 11.593], [10.496, 6.138, 10.866], [9.959, 5.845, 7.743], [2.048, 3.235, 6.601], [8.046, 9.04, 10.974], [10.395, 0.1, 8.138], [7.014, 6.976, 9.626], [1.39, 3.783, 9.128], [3.802, 5.15, 5.969], [4.235, 9.885, 9.737], [5.97, 3.195, 15.425], [8.996, 0.065, 7.276], [9.896, 8.278, 14.31], [6.978, 1.93, 15.275], [0.916, 9.347, 7.877], [9.99, 1.579, 15.447], [6.145, 2.465, 10.38], [6.753, 7.072, 12.298], [6.688, 1.162, 6.389], [1.224, 7.206, 10.967], [2.917, 7.122, 7.485], [9.111, 6.757, 11.518], [4.23, 2.686, 20.316], [5.502, 5.154, 17.597], [9.63, 10.38, 19.526], [6.99, 0.501, 24.524], [8.762, 4.661, 18.96], [4.815, 7.572, 18.225], [8.92, 6.278, 22.884], [10.41, 5.64, 19.705], [7.831, 5.159, 14.104], [10.184, 4.238, 22.142], [2.782, 9.67, 18.346], [8.485, 1.306, 18.433], [1.469, 4.961, 18.292], [10.225, 4.916, 17.384], [3.328, 1.19, 18.909], [5.766, 6.178, 19.577], [0.458, 2.564, 21.105], [5.517, 6.078, 23.393], [9.376, 7.844, 20.774], [5.819, 2.584, 21.553], [4.972, 10.645, 18.244], [3.83, 9.669, 23.352], [6.037, 10.276, 19.847], [10.592, 6.168, 21.643], [7.856, 7.856, 22.178], [8.085, 3.531, 17.456], [6.62, 8.118, 14.827], [6.524, 0.684, 14.371], [6.902, 5.079, 24.368], [3.765, 5.568, 19.677], [0.622, 7.779, 22.648], [5.75, 10.12, 23.333], [2.973, 7.945, 19.284], [6.876, 8.529, 20.416], [7.664, 2.944, 22.434], [6.416, 6.324, 21.564], [2.069, 6.821, 17.786], [3.852, 7.891, 21.051], [2.242, 2.741, 22.268], [2.715, 4.603, 16.73], [2.994, 0.813, 22.096], [6.315, 8.148, 23.504], [10.009, 8.353, 17.705], [8.548, 8.302, 18.978], [4.178, 10.586, 20.621], [6.635, 0.534, 21.716], [4.876, 4.365, 22.37], [0.199, 5.524, 14.746], [3.763, 6.809, 23.896], [3.17, 4.314, 21.236], [1.786, 1.316, 17.582], [8.143, 7.104, 14.174], [8.798, 9.535, 22.795], [10.142, 1.07, 22.239], [1.876, 9.18, 13.838], [9.154, 2.665, 24.473], [7.739, 6.477, 18.799], [2.09, 5.904, 21.861], [4.71, 1.555, 22.92], [0.803, 10.009, 18.141], [10.433, 0.41, 14.438], [8.432, 1.194, 23.354], [8.712, 6.61, 16.019], [10.512, 9.575, 21.502], [8.556, 4.321, 23.569], [9.458, 2.765, 19.622], [1.673, 1.024, 20.328], [7.461, 9.852, 18.256], [2.713, 7.937, 22.651], [1.708, 9.868, 22.4], [6.017, 3.242, 17.858], [4.029, 6.158, 16.676], [1.172, 8.673, 19.929], [0.564, 4.908, 11.66], [1.725, 3.691, 19.818], [3.586, 8.066, 15.617], [6.228, 1.176, 12.148], [9.925, 2.804, 12.782], [6.687, 4.268, 19.681], [6.934, 1.402, 16.854], [2.867, 2.399, 15.696], [5.714, 4.441, 13.293], [3.523, 10.602, 15.411], [2.294, 2.788, 13.22], [4.203, 2.506, 17.611], [5.754, 9.753, 16.324], [9.789, 0.868, 16.923], [4.68, 7.778, 13.44], [9.129, 4.547, 15.628], [10.604, 7.197, 16.102], [0.755, 4.086, 13.382], [6.75, 1.744, 19.498]]}, "run_times": ["melt and quench of 2 cells with the learned potential PET-MAD, 64 runs (164 atoms): 2,180 to 5,998 s each on 4 vCPUs (AMD EPYC, Intel Xeon).", "r²SCAN relaxation, 128 runs (164 atoms): 141 to 934 s each on 16 vCPUs (AMD EPYC, Intel Xeon).", "HSE06 single point, 4 runs (164 atoms): 595 to 769 s each on 16 vCPUs (AMD EPYC, Intel Xeon)."]}